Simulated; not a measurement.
{"series": "Core levels after adsorption of the compounds MCl3 on bare monoclinic HfO₂(-111)", "what_changes": "the central atom M", "about": "These values are gathered from the members' own records, and the series may have further members that aren't given here. A pair of members is compared in the methods that have both. The methods disagree on it if two put it in opposite orders, each by more than any stated margin, and it's otherwise too close to tell if one is within that margin. Signs are counted likewise. A percentage is null where the mean size is within the margin. Agreement between methods doesn't show that they're right.", "quantities": [{"quantity": "shift of the named atom's line from the free molecule's, in eV", "methods_and_checks": ["Plane-wave PAW DFT in VASP 6.6.1, as the difference of total energies with and without a core hole, corrected on a surface for the hole's periodic images. Each functional takes the same structure, which r²SCAN+rVV10 in our DFT code relaxed, mostly from a learned potential's proposal. Each element's binding energies are tied to one measured line, so the functionals' agreement on their size shows little, and it's their changes between members that test them. The runs have a frozen core, and on our test molecules r²SCAN's 2p shifts of Al, Si, P and S were on average 6 to 7% larger than all-electron PySCF's, by up to 0.6 eV, and some metals' were off by as large a share or more. A small shift whose initial- and final-state parts nearly cancel can be off by a larger one. A member with unlike atoms of an element gives the sort that its note names. Unless the quantity names an element, that atom can be of another element from one member to the next, as the one that binds comes first. Outside metals each face has its own zero, its vacuum level, so a change of binding energy between faces includes that of their potentials, and spectra wouldn't show it as it stands. Members can differ in their site and coverage, and their own records have the known errors."], "members": [{"member": "BCl3", "note": "1s of B in BCl3, bonded to 3 Cl, and to O of the surface; counted from free BCl3's B bonded to 3 Cl; its sort is unchecked against measurements", "r²SCAN": -2.09, "HSE06": -2.11, "PBEsol": -2.09}, {"member": "AlCl3", "note": "2p3/2 of Al in AlCl3, bonded to 3 Cl, and to O of the surface; counted from free AlCl3's Al bonded to 3 Cl; its sort is unchecked against measurements", "r²SCAN": -2.7, "HSE06": -2.73, "PBEsol": -2.7}], "agreement": {"margin": 0.1, "all methods": {"on_each_member's_sign": {"agree": 2, "disagree": 0}, "on_each_pair's_order": {"agree": 1, "disagree": 0}}, "HSE06 against r²SCAN": {"on_each_member's_sign": {"agree": 2, "disagree": 0}, "on_each_pair's_order": {"agree": 1, "disagree": 0}, "mean_difference": -0.025, "mean_absolute_difference_as_percent_of_the_mean_size": 1.0, "mean_absolute_difference_in_changes_between_members_as_percent_of_their_mean_size": 1.6}, "PBEsol against r²SCAN": {"on_each_member's_sign": {"agree": 2, "disagree": 0}, "on_each_pair's_order": {"agree": 1, "disagree": 0}, "mean_difference": 0.0, "mean_absolute_difference_as_percent_of_the_mean_size": 0.0, "mean_absolute_difference_in_changes_between_members_as_percent_of_their_mean_size": 0.0}}}, {"quantity": "Cl 2p3/2 binding energy from the clean face's vacuum level, in eV", "methods_and_checks": ["Plane-wave PAW DFT in VASP 6.6.1, as the difference of total energies with and without a core hole, corrected on a surface for the hole's periodic images. Each functional takes the same structure, which r²SCAN+rVV10 in our DFT code relaxed, mostly from a learned potential's proposal. Each element's binding energies are tied to one measured line, so the functionals' agreement on their size shows little, and it's their changes between members that test them. The runs have a frozen core, and on our test molecules r²SCAN's 2p shifts of Al, Si, P and S were on average 6 to 7% larger than all-electron PySCF's, by up to 0.6 eV, and some metals' were off by as large a share or more. A small shift whose initial- and final-state parts nearly cancel can be off by a larger one. A member with unlike atoms of an element gives the sort that its note names. Unless the quantity names an element, that atom can be of another element from one member to the next, as the one that binds comes first. Outside metals each face has its own zero, its vacuum level, so a change of binding energy between faces includes that of their potentials, and spectra wouldn't show it as it stands. Members can differ in their site and coverage, and their own records have the known errors."], "members": [{"member": "BCl3", "note": "2p3/2 of Cl in BCl3, bonded to B, and to Hf of the surface; its sort is unchecked against measurements", "r²SCAN": 204.19, "HSE06": 204.2, "PBEsol": 204.21}, {"member": "AlCl3", "note": "2p3/2 of Cl in AlCl3, bonded to Al, and to Hf of the surface; its sort is unchecked against measurements", "r²SCAN": 204.55, "HSE06": 204.55, "PBEsol": 204.55}], "agreement": {"margin": 0.1, "all methods": {"on_each_member's_sign": {"agree": 2, "disagree": 0}, "on_each_pair's_order": {"agree": 1, "disagree": 0}}, "HSE06 against r²SCAN": {"on_each_member's_sign": {"agree": 2, "disagree": 0}, "on_each_pair's_order": {"agree": 1, "disagree": 0}, "mean_difference": 0.005, "mean_absolute_difference_as_percent_of_the_mean_size": 0.0, "mean_absolute_difference_in_changes_between_members_as_percent_of_their_mean_size": 2.8}, "PBEsol against r²SCAN": {"on_each_member's_sign": {"agree": 2, "disagree": 0}, "on_each_pair's_order": {"agree": 1, "disagree": 0}, "mean_difference": 0.01, "mean_absolute_difference_as_percent_of_the_mean_size": 0.0, "mean_absolute_difference_in_changes_between_members_as_percent_of_their_mean_size": 5.6}}}, {"quantity": "shift from the substrate's own line, of a surface atom that the species has changed, in eV", "methods_and_checks": ["Plane-wave PAW DFT in VASP 6.6.1, as the difference of total energies with and without a core hole, corrected on a surface for the hole's periodic images. Each functional takes the same structure, which r²SCAN+rVV10 in our DFT code relaxed, mostly from a learned potential's proposal. Each element's binding energies are tied to one measured line, so the functionals' agreement on their size shows little, and it's their changes between members that test them. The runs have a frozen core, and on our test molecules r²SCAN's 2p shifts of Al, Si, P and S were on average 6 to 7% larger than all-electron PySCF's, by up to 0.6 eV, and some metals' were off by as large a share or more. A small shift whose initial- and final-state parts nearly cancel can be off by a larger one. A member with unlike atoms of an element gives the sort that its note names. Unless the quantity names an element, that atom can be of another element from one member to the next, as the one that binds comes first. Outside metals each face has its own zero, its vacuum level, so a change of binding energy between faces includes that of their potentials, and spectra wouldn't show it as it stands. Members can differ in their site and coverage, and their own records have the known errors."], "members": [{"member": "BCl3", "note": "4f7/2 of surface Hf bonded to 6 O, and to Cl of the species; its sort is unchecked against measurements", "r²SCAN": 0.13, "HSE06": 0.15, "PBEsol": 0.1}, {"member": "AlCl3", "note": "4f7/2 of surface Hf bonded to 6 O, and to Cl of the species; its sort is unchecked against measurements", "r²SCAN": 0.2, "HSE06": 0.22, "PBEsol": 0.18}], "agreement": {"margin": 0.1, "all methods": {"on_each_member's_sign": {"agree": 1, "disagree": 0, "too_close_to_tell": 1}, "on_each_pair's_order": {"agree": 0, "disagree": 0, "too_close_to_tell": 1}}, "HSE06 against r²SCAN": {"on_each_member's_sign": {"agree": 2, "disagree": 0}, "on_each_pair's_order": {"agree": 0, "disagree": 0, "too_close_to_tell": 1}, "mean_difference": 0.02, "mean_absolute_difference_as_percent_of_the_mean_size": 12.1, "mean_absolute_difference_in_changes_between_members_as_percent_of_their_mean_size": null}, "PBEsol against r²SCAN": {"on_each_member's_sign": {"agree": 1, "disagree": 0, "too_close_to_tell": 1}, "on_each_pair's_order": {"agree": 0, "disagree": 0, "too_close_to_tell": 1}, "mean_difference": -0.025, "mean_absolute_difference_as_percent_of_the_mean_size": 15.2, "mean_absolute_difference_in_changes_between_members_as_percent_of_their_mean_size": null}}}]}